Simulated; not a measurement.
{"formula": "Cs2KAsO4", "space_group": "P2_1/m", "property": "relaxed structure and formation energy", "method": {"name": "r²SCAN", "program": "dft", "known_error": "On oxides and halides in our tests, it missed measured formation enthalpies by 0.07 eV per atom and volumes by 1% on average. Its competing phases and elements may have used any of our builds. Put on one zero, their energies agreed within 0.13 meV per atom in nine of ten, but about one magnetic run in fifty ended in another state."}, "notes": ["A learned potential took the relaxation's first steps, and DFT finished it. No distortion of lower symmetry was looked for, except any that an order of spins or orbitals brings, so the crystal may be unstable against one.", "The hull is built from a list of measured and predicted phases of these elements, in the same method. Most of those were relaxed by a learned potential and then loosely by DFT, which in a few left the potential's cell as it was.", "A label such as Cs1 counts that element's sites, in the structure's order.", "The formation energy is relative to bcc Cs, bcc K, black As (not its usual form) and O₂ molecules.", "Our list of phases has no other structure of this formula, so none was compared.", "The gap in r²SCAN is typically 20 to 30% too narrow, by our tests."], "structure": {"cell": {"a": 6.567, "b": 6.413, "c": 8.231, "beta": 91.57}, "sites": [["Cs", "2e", 0.1079, 0.25, 0.1794], ["Cs", "2e", 0.6857, 0.25, 0.494], ["K", "2e", 0.6212, 0.25, 0.9673], ["As", "2e", 0.1909, 0.25, 0.737], ["O", "2e", 0.1971, 0.25, 0.5315], ["O", "2e", 0.9474, 0.25, 0.802], ["O", "4f", 0.3127, 0.0351, 0.8137]], "relaxed_in": "r²SCAN", "before_relaxation": {"source": "a guess, made by putting other elements into another crystal's structure, and relaxing or resizing it with learned potentials", "space_group": "P2_1/m", "cell": {"a": 6.581, "b": 6.412, "c": 8.218, "beta": 91.11}, "sites": [["Cs", "2e", 0.1056, 0.25, 0.1779], ["Cs", "2e", 0.6859, 0.25, 0.4938], ["K", "2e", 0.6185, 0.25, 0.9677], ["As", "2e", 0.1893, 0.25, 0.7378], ["O", "2e", 0.1992, 0.25, 0.532], ["O", "2e", 0.9449, 0.25, 0.802], ["O", "4f", 0.3095, 0.0351, 0.8157]]}}, "values": {"formation_energy_eV_per_atom": -1.874, "energy_above_hull_meV_per_atom": 0, "cohesive_energy_eV_per_atom": 3.93, "band_gap_eV": 4.44, "gap_is_direct": false, "least_direct_gap_eV": 4.47, "density_g_per_cm3": 4.25, "volume_Å3_per_atom": 21.66, "magnetic_order": "none", "dimensions_of_bonding": 3, "is_polar": false, "nearest_neighbours_Å": {"As–O": 1.69, "K–O": 2.57, "Cs–O": 2.94}, "neighbours": {"Cs1": "6 O at 2.94 to 3.31 Å [2 more O at 3.60 Å]", "Cs2": "7 O at 3.02 to 3.36 Å [2 more O at 3.90 Å]", "K": "5 O (1 at 2.57, 2 at 2.60 and 2 at 2.73 Å) [distorted KO₅ square pyramid]", "As": "4 O (1 at 1.69, 1 at 1.70 and 2 at 1.71 Å) [AsO₄ tetrahedron]", "O1": "1 As at 1.69 Å and 5 Cs at 2.94 to 3.36 Å", "O2": "1 As at 1.70 Å, 1 K at 2.57 Å and 4 Cs (1 at 3.02, 2 at 3.23 and 1 at 3.25 Å)", "O3": "1 As at 1.71 Å, 2 K at 2.60 and 2.73 Å and 2 Cs at 3.12 and 3.31 Å"}, "shortest_distances_of_other_pairs_Å": {"Cs–K": 3.6, "K–K": 3.63, "Cs–As": 3.7, "Cs–Cs": 3.85}, "lowest_mixture_of_other_formulas": [{"formula": "Cs3AsO4", "space_group": "Pnma", "share_of_atoms": 0.667, "formation_energy_eV_per_atom": -1.858, "structure_is_from": "the Materials Project"}, {"formula": "K3AsO4", "space_group": "Pnma", "share_of_atoms": 0.333, "formation_energy_eV_per_atom": -1.88, "structure_is_by_analogy": true}], "energy_above_that_mixture_meV_per_atom": -9}, "notes_on_the_results": {"notes": ["The relaxed crystal is itself among the listed phases, one built by analogy with a form of Cs₂NaAsO₄.", "No moments survive from a start with parallel spins.", "The band gap is indirect, from a point near k = (0, 0.33, 0) to Γ. The least direct gap lies at Γ. Here k is in the reciprocal axes of the conventional cell."]}, "run_times": {"relaxation_and_ground_state": ["The learned potential PET-MAD, first guess at the structure, which DFT may not use (16 atoms): 11 s on 4 vCPUs (Intel Xeon).", "r²SCAN single point (16 atoms, 36 k-points, spin-polarised): 22 s on 4 vCPUs (Intel Xeon).", "r²SCAN single point (16 atoms, 120 k-points): 7 s on 16 vCPUs (AMD EPYC).", "r²SCAN relaxation (16 atoms, 36 k-points, 4 steps): 9 s on 16 vCPUs (AMD EPYC).", "r²SCAN single point with band energies, 2 runs (16 atoms, 36 k-points): 8 s (bands at 29 k-points) and 9 s (bands at 84 k-points) on 16 vCPUs (AMD EPYC).", "Together these used 11 vCPU-minutes."]}}